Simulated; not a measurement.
{"formula": "LaRhSn2", "space_group": "Cmcm", "property": "dilute substitutional solute", "of": {"solute": "Al"}, "method": {"name": "r²SCAN supercell, relaxed in a fixed cell and corrected for its strain", "program": "dft", "known_error": "In pure non-magnetic metals, plain r²SCAN missed 22 measured heats of solution by 0.13 eV on average and up to 0.5, 32 changes of volume by 0.6 Å³ and up to 3.8, with transition metals' the worst, and 18 bindings with a vacancy by 0.07 eV and up to 0.2, and all three heats at saturation were 0.3 to 0.7 eV too high; no compound was checked."}, "notes": ["One atom of Al took the place of one of Sn or Rh or La in a supercell of 48 atoms that repeats every 10.3 Å, and the atoms were relaxed in the fixed cell. Each of four unlike sites was calculated.", "An element's sites are numbered in the order in which the structure lists them.", "The values leave out spin–orbit coupling."], "caution": "Some of these results are doubtful; see the notes after them.", "structure": {"cell": {"a": 4.576, "b": 18.861, "c": 4.618}, "sites": [["La", "4c", 0, 0.112, 0.25], ["Rh", "4c", 0, 0.3205, 0.25], ["Sn", "4c", 0, 0.4556, 0.25], ["Sn", "4c", 0, 0.7492, 0.25]], "relaxed_in": "r²SCAN", "starting_structure": "a calculated one from the Materials Project"}, "values": {"replaces": "Sn", "site": ["Sn", "4c", 0, 0.7492, 0.25], "heat_of_solution_from_its_element_eV": -0.66, "chemical_potential_of_the_replaced_atom_for_that_heat_from_its_element_eV": -0.56, "heat_of_solution_at_saturation_eV": 0.7, "change_of_volume_Å3_per_solute_atom": -7.6}, "ground_state": {"method": "r²SCAN", "program": "dft", "energy_above_hull_meV_per_atom": 0, "magnetic_order": "none"}, "notes_on_the_results": {"notes": ["Its heat of solution on Sn2 is −0.66 eV, counted from fcc Al (space group Fm-3m), so dissolving it gives off heat. That is for the growth of the host that favours the solute most, with a chemical potential, counted from the element at 0 K, of −0.56 eV for Sn, in equilibrium with solid LaRhSn from the Materials Project. The heat would be −0.40 eV on Sn1, 0.12 eV on Rh and 1.80 eV on La, in the growth that favours each. So those differences needn't be site preferences. The Al prefers the site of Sn2 to that of Rh by 0.84 eV where the host is grown poorest in Sn, the site of Sn2 to that of Rh by 0.41 eV where it is poorest in Rh, and the site of Sn2 to that of Rh by 0.56 eV where it is poorest in La. At saturation the heat on Sn2 is 0.70 eV, with chemical potentials, counted from the elements at 0 K, of −1.31 eV for Al and −0.50 eV for Sn, in equilibrium with solid RhAl from the Materials Project and solid LaSn from the Materials Project. The higher the heat at saturation, the less dissolves.", "With the Al on Sn2, relaxing moves the nearest atoms: 4 Rh by 0.10 Å inwards. The Al stays on the site, and as nearest neighbours has 4 Rh at 2.56 Å. By the cell's stress and the host's bulk modulus, each atom of Al would shrink the crystal by 7.6 Å³, or 31% of a mean atom's volume. This state has no moments, and no run started with one on the solute.", "On Sn1 the Al would change the volume by −7.6 Å³, and has 1 Rh at 2.37 Å and 2 Sn at 2.74 Å. On Rh it would change the volume by +6.3 Å³, and has 5 Sn at 2.58 to 2.80 Å. On La it would change the volume by −1.6 Å³, ends 1.54 Å off the site, and has 2 Rh at 2.48 Å and 1 Sn at 2.85 Å.", "No site between the atoms was calculated. Each cell was relaxed again after the Al had been pushed 0.3 Å off its place, so that no symmetry could hold it. That lowered the cell's energy by 0.62 eV for the lone Al on La, and the results above are for that form. A lower form may still have been missed. Zero-point motion and the entropy of vibrations are left out."]}, "run_times": {"this_property": ["Choice of a supercell: 3 s on 16 vCPUs (AMD EPYC).", "r²SCAN single point, 14 runs: from 29 s (8 atoms, 720 k-points) to 3.6 min (48 atoms, 120 k-points) on 16 vCPUs (AMD EPYC), summing to 26 min.", "r²SCAN relaxation in a fixed cell, 13 runs (48 atoms, 18 k-points): from 43 s (4 steps) to 2.7 min (12 steps) on 16 vCPUs, summing to 19 min.", "Together these used 12 vCPU-hours.", "Its runs, timed or not, include those on the perfect crystal, but not any shared ones behind its elements' energies and its competing phases."]}}